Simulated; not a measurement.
{"formula": "TbCu2Si2", "space_group": "I4/mmm", "property": "orbital make-up of the electronic states", "method": {"name": "r²SCAN, with Löwdin's projections of the states", "program": "our DFT code", "known_error": "In our tests on 61 crystals, our DFT code and VASP agreed within 0.05 eV on a centre and 1 point on a share nine times in ten, but another choice of orbitals often changes a share by 10 to 60% of itself, and typically moves a centre by 0.1 eV, or by 0.3 for an early metal's d and 0.7 for a metal's p."}, "notes": ["Our DFT code projects the states on free atoms' orbitals, made orthogonal by Löwdin's method, and our own script averages over energy, so counts and shares are approximate.", "A shell's centre is the mean energy of the middle 80% of its filled states, over all its element's atoms, and its marks are the means around their 10% and 90% points. Its count includes its share of the bonds, so a formally empty shell has one too.", "Energies are from the Fermi level, and states are counted down to −12 eV, or −17 for Tb 5d and Si 3p. A shell may have gaps between its marks, so its centre is a mean and needn't be a level. Weight in a distant band can pull a mark far out, and the centre too.", "Densities of states are of both spins, and are converged to about 5%, except beside narrow peaks and in dips. Those at the Fermi level are averaged over about 0.1 eV, so beside a steep edge they take in its tail.", "The rest of the states lies in shells that aren't named, such as most elements' outer s, or in no orbital, as between the atoms. Most metals' empty p shells aren't projected on, so their neighbours' counts and shares take in part of that weight.", "The d shell of Tb is wide enough to take in part of the neighbours' states, so its weight in the filled states and at the Fermi level can be too high.", "The remaining notes are on the crystal's structure and ground state.", "Tb is calculated as trivalent, with its 4f electrons held in the core, so their moment and levels are left out. Its PAW file is pslibrary's, regenerated with an added f projector that was set by agreement with VASP."], "structure": {"cell": {"a": 3.969, "c": 9.897}, "sites": [["Tb", "2a", 0, 0, 0], ["Cu", "4d", 0, 0.5, 0.25], ["Si", "4e", 0, 0, 0.3812]], "relaxed_in": "r²SCAN", "starting_structure": "a calculated one from the Materials Project"}, "values": {"filled_shells": {"Tb 5d": {"electrons_per_atom": 2.4, "centre_eV": -3.01, "lower_mark_eV": -8.3, "upper_mark_eV": -0.6}, "Cu 3d": {"electrons_per_atom": 9.7, "centre_eV": -3.89, "lower_mark_eV": -5.0, "upper_mark_eV": -2.6}, "Si 3p": {"electrons_per_atom": 3.2, "centre_eV": -3.68, "lower_mark_eV": -6.9, "upper_mark_eV": -1.1}}, "states_at_the_fermi_level_per_eV_per_atom": 0.23, "mean_states_per_eV_per_atom_in_ranges_from_the_fermi_level": {"−1.5 to 0 eV": 0.36, "−0.3 to 0 eV": 0.25, "0 to 0.3 eV": 0.2, "0 to 1.5 eV": 0.21}, "shares_at_the_fermi_level_percent": {"Si 3p": 40, "Tb 5d": 33, "Cu 3d": 14, "the rest": 13}, "states_at_the_fermi_level_per_eV_per_atom_of_its_element": {"Tb 5d": 0.38, "Cu 3d": 0.083, "Si 3p": 0.23}}, "ground_state": {"method": "r²SCAN", "program": "our DFT code", "energy_above_hull_meV_per_atom": 0, "magnetic_order_without_4f_moments": "none"}, "notes_on_the_results": {"notes": ["Within 1.5 eV of the Fermi level the density of states, per eV and atom and averaged over about 0.1 eV, is highest (0.66) at the lower end of that range. Within 1.5 eV of the Fermi level it is lowest (0.15) at +0.45 eV."]}, "run_times": {"this_property": ["Our DFT code, r²SCAN single point with density of states (5 atoms, 10×10×10 k-mesh, 18×18×18 k-mesh for the density of states): 34 s on 4 vCPUs (AMD EPYC)."]}}